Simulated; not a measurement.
{"formula": "Tl2AlF5", "space_group": "Cmcm", "property": "phonon spectrum", "method": {"name": "harmonic phonons by finite displacements in r²SCAN", "program": "Our DFT code for the forces and phonopy 4.13 for the dynamical matrices, with our own scripts for the force constants, their interpolation and the sums", "known_error": "In our tests of r²SCAN, 11 of 136 crystals with a measured structure had an imaginary mode, and in 7 crystals whose lowest mode was at 20i to 73i cm⁻¹, VASP's lay within 9 cm⁻¹ of it. Those tests had phonopy's usual interpolation, and not this one, which hasn't been tested against measurement. It's least sure for the softest sound waves, which it can make too stiff or too soft, above all in layers, chains or molecules."}, "notes": ["The force constants are from frozen waves at 6 distinct wavevectors, on a superlattice that is at least 12 Å across. 2 further waves were calculated apart, and the interpolation doesn't use them.", "The LO–TO splitting is from Born charges and ε∞ found by perturbation theory in our DFT code with r²SCAN.", "The optical frequencies at Γ are without the shift of the longitudinal modes.", "The zone's boundary is listed only where a wave doubles the cell.", "A negative frequency is an imaginary one.", "Wavevectors q are in the reciprocal axes of the conventional cell.", "The vibrations are calculated without spin–orbit coupling, which can shift them with such heavy atoms.", "The remaining notes are on the crystal's structure and ground state.", "Without spin–orbit coupling, the gap in r²SCAN of a halide of Tl or Pb is typically about 10% too narrow.", "With spin–orbit coupling a gap in r²SCAN is usually too narrow, so it needn't be nearer the real one than the gap without."], "caution": "Some of these results are doubtful; see the notes after them.", "values": {"has_imaginary_modes": null, "highest_frequency_cm-1": 653, "optical_frequencies_at_gamma_cm-1": [-1, 6, 21, 34, 35, 45, 45, 46, 51, 52, 58, 78, 78, 79, 97, 108, 142, 142, 185, 200, 217, 217, 226, 226, 246, 301, 312, 312, 314, 340, 340, 355, 363, 363, 383, 387, 404, 510, 529, 533, 578, 606, 606, 610, 610], "highest_longitudinal_frequency_at_gamma_cm-1": 653, "frequencies_at_zone_boundary_cm-1": {"q = (1, 0, 0)": [-7, 14, 22, 22, 33, 40, 44, 46, 50, 60, 60, 72, 80, 86, 90, 91, 114, 115, 115, 122, 122, 174, 191, 196, 204, 204, 238, 239, 308, 319, 326, 332, 332, 334, 334, 390, 394, 394, 398, 402, 505, 507, 534, 578, 604, 604, 645, 645], "q = (1, 0, 1/2)": [15, 15, 42, 42, 42, 42, 47, 47, 47, 47, 65, 65, 68, 68, 68, 68, 94, 94, 149, 149, 177, 177, 177, 177, 183, 183, 279, 279, 279, 279, 317, 317, 373, 373, 373, 373, 394, 394, 411, 411, 443, 443, 580, 580, 619, 619, 619, 619], "q = (1/2, 1/2, 0)": [18, 22, 24, 26, 27, 33, 35, 41, 43, 61, 65, 66, 69, 74, 81, 81, 92, 106, 122, 125, 140, 187, 188, 206, 214, 221, 230, 236, 315, 315, 317, 331, 332, 339, 349, 363, 387, 389, 394, 402, 508, 516, 533, 578, 605, 607, 610, 653], "q = (0, 0, 1/2)": [21, 21, 21, 21, 45, 45, 45, 45, 45, 45, 61, 61, 81, 81, 81, 81, 103, 103, 157, 157, 157, 157, 193, 193, 199, 199, 279, 279, 279, 279, 326, 326, 355, 355, 355, 355, 385, 385, 435, 435, 465, 465, 591, 591, 608, 608, 608, 608], "q = (1/2, 1/2, 1/2)": [26, 26, 29, 29, 40, 40, 45, 45, 50, 50, 63, 63, 64, 64, 86, 86, 97, 97, 154, 154, 163, 163, 180, 180, 188, 188, 275, 275, 283, 283, 323, 323, 355, 355, 374, 374, 388, 388, 424, 424, 446, 446, 583, 583, 606, 606, 626, 626]}, "dispersion_cm-1": {"(ζ, 0, 0)": {"ζ = 0": [-1, 0, 0, 0, 6, 21, 34, 35, 45, 45, 46, 51, 52, 58, 78, 78, 97, 108, 142, 142, 142, 185, 200, 217, 217, 226, 235, 246, 301, 312, 312, 314, 340, 340, 355, 363, 383, 387, 388, 404, 510, 529, 533, 578, 606, 610, 610, 652], "ζ = 1/2*": [19, 19, 21, 21, 28, 39, 42, 44, 46, 60, 62, 64, 66, 70, 71, 89, 97, 106, 130, 131, 133, 188, 188, 210, 210, 221, 232, 237, 312, 317, 323, 324, 329, 336, 338, 382, 384, 390, 397, 402, 508, 517, 533, 578, 607, 608, 621, 645], "ζ = 1": [-7, 14, 22, 22, 33, 40, 44, 46, 50, 60, 60, 72, 80, 86, 90, 91, 114, 115, 115, 122, 122, 174, 191, 196, 204, 204, 238, 239, 308, 319, 326, 332, 332, 334, 334, 390, 394, 394, 398, 402, 505, 507, 534, 578, 604, 604, 645, 645]}, "(0, ζ, 0)": {"ζ = 0": [-1, 0, 0, 0, 6, 21, 34, 35, 45, 45, 46, 51, 52, 58, 78, 78, 97, 108, 142, 142, 142, 185, 200, 217, 217, 226, 235, 246, 301, 312, 312, 314, 340, 340, 355, 363, 383, 387, 388, 404, 510, 529, 533, 578, 606, 610, 610, 652], "ζ = 1/2*": [18, 19, 21, 21, 28, 40, 41, 44, 46, 60, 61, 64, 67, 70, 70, 89, 97, 106, 130, 131, 133, 188, 188, 210, 210, 221, 231, 237, 312, 317, 323, 324, 329, 336, 338, 382, 384, 390, 397, 402, 508, 517, 533, 578, 607, 608, 621, 645], "ζ = 1": [-7, 14, 22, 22, 33, 40, 44, 46, 50, 60, 60, 72, 80, 86, 90, 91, 114, 115, 115, 122, 122, 174, 191, 196, 204, 204, 238, 239, 308, 319, 326, 332, 332, 334, 334, 390, 394, 394, 398, 402, 505, 507, 534, 578, 604, 604, 645, 645]}, "(0, 0, ζ)": {"ζ = 0": [-1, 0, 0, 0, 6, 21, 34, 35, 45, 45, 51, 52, 58, 78, 78, 79, 97, 108, 121, 142, 142, 185, 200, 217, 217, 226, 226, 246, 301, 312, 312, 340, 340, 355, 363, 363, 383, 387, 400, 404, 510, 529, 562, 578, 606, 606, 610, 610], "ζ = 1/4*": [15, 15, 18, 18, 30, 39, 43, 43, 45, 45, 55, 63, 63, 74, 81, 81, 99, 106, 143, 143, 150, 187, 187, 187, 198, 234, 252, 252, 301, 301, 308, 346, 346, 346, 361, 361, 384, 387, 412, 415, 488, 502, 577, 588, 606, 606, 609, 609], "ζ = 1/2": [21, 21, 21, 21, 45, 45, 45, 45, 45, 45, 61, 61, 81, 81, 81, 81, 103, 103, 157, 157, 157, 157, 193, 193, 199, 199, 279, 279, 279, 279, 326, 326, 355, 355, 355, 355, 385, 385, 435, 435, 465, 465, 591, 591, 608, 608, 608, 608]}}, "density_of_states": {"bin_width_cm-1": 40, "percent_of_modes": [11, 19, 8, 5, 8, 4, 3, 6, 8, 9, 3, 2, 2, 1, 3, 8, 1], "percent_imaginary": "<0.1"}, "mean_frequency_cm-1": null, "zero_point_energy_meV_per_atom": null, "vibrational_entropy_J_per_K_mol_atoms": null, "isochoric_heat_capacity_J_per_K_mol_atoms": null}, "structure": {"cell": {"a": 8.831, "b": 8.831, "c": 7.456}, "sites": [["Tl", "8g", 0.2494, 0.252, 0.25], ["Al", "4a", 0, 0, 0], ["F", "4c", 0, 0.0042, 0.25], ["F", "8e", 0.203, 0, 0], ["F", "8f", 0, 0.203, 0.5048]], "relaxed_in": "r²SCAN", "starting_structure": "a measured one from the Crystallography Open Database"}, "ground_state": {"method": "r²SCAN", "program": "our DFT code", "energy_above_hull_meV_per_atom": 12, "magnetic_order": "none"}, "notes_on_the_results": {"notes": ["For the interpolation, each force constant, apart from the dipoles' part, which is summed by Ewald's method, is shared among its pair's periodic images, with weights that fall as the seventh power of their distance, and the shares are then adjusted to meet Born and Huang's conditions of rotational invariance and zero stress. That leaves the modes at the superlattice's own wavevectors as they were calculated.", "Calculated apart, the lowest mode is 13 cm⁻¹ at q = (1/4, 0, 0), where the interpolation gives 13, and 3i cm⁻¹ at q = (1, 0, 1/8), where the interpolation gives 3i.", "It isn't settled whether any mode is imaginary. The lowest calculated mode is 7i cm⁻¹ at the zone-boundary point q = (1, 0, 0). That mode's stiffness is within the calculation's noise of zero. It has 88% of its kinetic energy on Tl and 12% on F. Tl moves furthest.", "The sums over the modes don't count as values, since they need every mode to be real, which is in doubt. With every imaginary mode taken as a real one of the same size, the sums over the zone give a mean frequency of 244 cm⁻¹, a zero-point energy of 45.4 meV per atom, and at 298 K an entropy of 33.7 and a heat capacity of 21.3 J/(K·mol of atoms). The lowest gap in the spectrum runs from 592 to 604 cm⁻¹.", "The dispersion's lines are in the reciprocal axes of the conventional cell, and run from Γ up to the wave that doubles the primitive cell. A point with * is interpolated, which is least sure for the lowest branches, and can make a real mode imaginary, or an imaginary one real. At ζ = 0 the longitudinal modes have their shift for that direction.", "The remaining notes are on the crystal's structure and ground state.", "The crystal's relaxation moved far from the starting structure.", "Its volume ends 6% smaller and its cell's b ends 12% shorter than in the measured structure from which it began, which is beyond the usual error.", "The crystal's structure is within 0.1 Å of space group P4/mmm."]}, "run_times": {"this_property": ["Our DFT code, r²SCAN single point, 21 runs (16 atoms): from 13 s to 26 s (both of those: 32 k-points) on 4 vCPUs (AMD EPYC), summing to 6.2 min.", "Our DFT code, r²SCAN single point, 65 runs: from 9 s (32 atoms, 16 k-points) to 2.3 min (128 atoms, 9 k-points) on 16 vCPUs (AMD EPYC), summing to 34 min.", "Our DFT code, r²SCAN DFPT permittivity and Born charges with their ground state (16 atoms, 32 k-points, further k-points of its own for the field's response): 18 s on 16 vCPUs (AMD EPYC).", "phonopy, phonon spectrum and thermal properties from given force constants (16 atoms): 4 s on 4 vCPUs (AMD EPYC).", "phonopy, phonon spectrum and thermal properties from given force constants (16 atoms): 12 s on 1 vCPU (Intel Xeon).", "phonopy, phonon density of states from given force constants (16 atoms): 2 s on 1 vCPU (Intel Xeon).", "phonopy, phonon dispersion from given force constants (16 atoms): 1 s on 1 vCPU (Intel Xeon).", "Together these used 9.5 vCPU-hours."]}}